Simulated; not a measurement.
{"formula": "Ca2CdBr6", "space_group": "C2/m", "property": "one free layer's structure and bands, and the energy to peel it off the crystal", "method": {"name": "r²SCAN+rVV10, with HSE06 for the gap that is marked so", "program": "dft", "known_error": "In our tests its exfoliation energies lay within the wide scatter of measurements for three crystals and 35% under the one measurement for a fourth, the gaps of 11 monolayers were on average a fifth narrower than tunnelling spectra give on a substrate (which itself narrows them), and the ionisation energies of three dichalcogenides were within 0.15 eV of the usual values on a substrate, so that with the narrow gaps their affinities came out 0.4 to 0.6 eV too large, while wide-gap BN's ionisation energy was 1.5 eV too small. Those tests were all without HSE06."}, "notes": ["Here k is in the reciprocal vectors of the layer's cell.", "The layer's values leave out spin–orbit coupling.", "The shortest contact between the crystal's layers is Br–Br.", "The layer was relaxed with about 14 Å of vacuum between its images, keeping its symmetry, and wasn't tested for distortions or unstable vibrations. Its cell is converged to about 0.3% by its stress, with any steps made between relaxations in fixed cells.", "The space group and the ground state are the bulk crystal's, as are the sizes of the errors in the later notes, though their warnings about the method hold for the layer too.", "The remaining notes are on the crystal's structure and ground state.", "The gap of a halide in r²SCAN+rVV10 is typically 25 to 35% too narrow, by our tests."], "caution": "Some of these results are doubtful; see the notes after them.", "values": {"exfoliation_energy_meV_per_Å2": 10.6, "exfoliation_energy_meV_per_atom": 52, "exfoliation_energy_from_a_better_stacking_meV_per_Å2": 10.8, "layer_band_gap_eV": 4.29, "layer_gap_is_direct": null, "layer_least_direct_gap_eV": 4.31, "layer_least_direct_gap_at": "Γ", "layer_band_gap_hse06_eV": 4.93, "layer_ionisation_energy_eV": 7.79, "layer_electron_affinity_eV": 3.49, "layer_magnetic_order": "none", "layer_thickness_between_outermost_nuclei_Å": 3.17, "layer_strain_when_freed_percent": 0.0, "layer_spacing_in_the_crystal_Å": 6.3, "shortest_contact_between_layers_Å": 3.91}, "structure": {"free_layer": {"layer_group_in_its_standard_setting": "c2/m11", "cell": {"a": 4.135, "b": 10.916, "gamma": 100.92}, "columns": ["element", "x", "y", "height_Å"], "atoms": [["Ca", 0.6645, 0.329, -0.001], ["Ca", 0.3355, 0.671, 0.001], ["Cd", 0.0, 0.0, 0.0], ["Br", 0.2222, 0.4444, -1.585], ["Br", 0.8931, 0.7862, -1.583], ["Br", 0.551, 0.1019, -1.56], ["Br", 0.4491, 0.8981, 1.56], ["Br", 0.1069, 0.2138, 1.583], ["Br", 0.7778, 0.5556, 1.585]], "relaxed_in": "r²SCAN+rVV10"}, "bulk_crystal": {"cell": {"a": 14.457, "b": 4.135, "c": 9.541, "beta": 101.88}, "sites": [["Ca", "4i", 0.335, 0, 0.6711], ["Cd", "2a", 0, 0, 0], ["Br", "4i", 0.0233, 0, 0.2972], ["Br", "4i", 0.3062, 0, 0.3619], ["Br", "4i", 0.366, 0, 0.9802]], "relaxed_in": "r²SCAN+rVV10", "starting_structure": "a calculated one from the Alexandria database"}}, "ground_state": {"method": "r²SCAN+rVV10", "program": "dft", "energy_above_hull_meV_per_atom": 10, "magnetic_order": "none"}, "notes_on_the_results": {"notes": ["By an estimate from runs of rigid layers, the crystal would gain 0.2 meV/Å² by sliding its layers to another stacking.", "The layer's gap comes out indirect, with its valence top at k = (0, 0.5) and its conduction bottom at Γ, but by under 0.1 eV, too little for the method to settle.", "In HSE06, by the DFT code, at the same positions and without spin–orbit coupling, the layer's gap is 4.93 eV, direct or nearly so. The crystal's gap in HSE06 is 4.37 eV."]}, "run_times": {"this_property": ["r²SCAN+rVV10 single point, 7 runs (9 atoms): from 17 s (90 k-points) to 26 s (18 k-points, cell with vacuum) on 4 vCPUs (Intel Xeon), summing to 2.6 min.", "r²SCAN+rVV10 single point, 3 runs (9 atoms, 90 k-points): 5 to 8 s each on 16 vCPUs (Intel Xeon), summing to 20 s.", "r²SCAN+rVV10 relaxation in a fixed cell, 3 runs (9 atoms, 18 k-points, cell with vacuum, 4 steps): 11 to 19 s each on 16 vCPUs (Intel Xeon), summing to 44 s.", "r²SCAN+rVV10 single point with band energies, 2 runs (9 atoms, 18 k-points, cell with vacuum): 14 s (bands at 37 k-points) and 32 s (bands at 23 k-points) on 16 vCPUs (Intel Xeon).", "HSE06 single point with band energies (9 atoms, 10 k-points, bands at 6 k-points, cell with vacuum): 25 s on 32 vCPUs (Intel Xeon).", "HSE06 single point with band energies (9 atoms, 25 k-points, bands at 3 k-points): 23 s on 16 vCPUs (Intel Xeon).", "Together these used 59 vCPU-minutes."]}}